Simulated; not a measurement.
{"material": "amorphous Lu₀.₅Sr₀.₅O₀.₉₁N₀.₂₃ on 4H-SiC", "family": "amorphous insulators on GaN and silicon carbide", "design": {"channel": "4H-SiC", "host": "Lu", "guest": "Sr", "share": 0.5, "nitrogen": 0.2}, "what": "one cell of amorphous Lu₀.₅Sr₀.₅O₀.₉₁N₀.₂₃", "formula": "Lu23Sr23N11O41", "method": "Quenched from the melt with the learned potential PET-MAD, which also gave the vibrations, and relaxed with its cell in r²SCAN (our DFT code). The gap with vibrations is from one snapshot, so its difference from the gap at rest is noisy. A gap is at Γ. It passes over one filled level for every 20 anions, and up to as many empty ones that are spread over fewer than ten atoms. The optical permittivity is from r²SCAN in VASP.", "check_against_measurements": {"summary": "Barriers for holes were compared with 18 photoemission values from three groups, mostly of simple oxides on GaN. A change of insulator within one group's values was 0.63 eV off, against 1.03 eV for predicting no change, but among the metal oxides alone it was hardly better than predicting no change. Barriers for electrons failed the same check (1.6 eV off, no better than no change), and oxynitrides, the interface's own dipole and the other properties are unchecked.", "properties": {"barrier for holes": {"bar": "missed, with an error in a change of 0.63 eV, where 0.5 was allowed and predicting no change gives 1.03", "least_change_taken_as_resolved": "0.65 eV"}}, "failed": {"barrier for electrons": "an error in a change of 1.63 eV, against a bar of 0.50 and 1.60 for predicting no change"}}, "known_limit": "Against 12 measured cases on GaN and SiC, ten of this method's conduction edges were within about 0.8 eV, as often high as low. MgO's was about 3 eV too low, and that of an oxide of Al and Ti 1.5 eV too high. So a change in the barrier for electrons between insulators was no better than predicting none.", "caveats": ["By our own rule, a cell is partly crystallised if its cations' strongest Bragg peak is over half a perfect crystal's. Glassy ones have 0.15 to 0.4 of it, and some lie between.", "The hybrid's gaps of these glasses can miss those of real films by about 2 eV either way. Silica's is 9.9 eV against a measured 8.9 (Afanas'ev and Stesmans, 2000), and MgO's barriers on GaN are 2.3 eV for holes and 0.1 for electrons, against a measured 1.2 and 2.8 (Supardan and colleagues, 2019)."], "quench_ps": 14.4, "partly_crystallised": false, "density_g_cm3": 6.559, "optical_permittivity_zz": 3.854, "gap_ev": {"r2scan": 1.667, "hse06": 2.447, "dielectric_dependent_pbe0": 3.228, "dielectric_dependent_pbe0_with_vibrations": 3.193}, "cations": {"Lu": {"anions_around": 5.217, "median_bond_angstrom": 2.231}, "Sr": {"anions_around": 5.348, "median_bond_angstrom": 2.537}}, "largest_force_left_ev_angstrom": 0.058, "structure_from_learned_potential": {"lattice_angstrom": [[12.017, 0.0, 0.0], [0.0, 12.017, 0.0], [0.0, 0.0, 12.017]], "sites_fractional": [["O", 0.9588, 0.8426, 0.1957], ["Lu", 0.3994, 0.3389, 0.7382], ["Lu", 0.6951, 0.1183, 0.0192], ["N", 0.1178, 0.0766, 0.0549], ["Lu", 0.7158, 0.949, 0.5051], ["Lu", 0.4317, 0.8599, 0.9276], ["O", 0.2935, 0.8705, 0.3113], ["O", 0.1017, 0.0571, 0.3038], ["Sr", 0.9777, 0.0418, 0.6221], ["O", 0.1532, 0.1332, 0.5326], ["O", 0.2604, 0.2679, 0.3388], ["O", 0.4386, 0.4885, 0.8509], ["O", 0.3343, 0.443, 0.594], ["N", 0.6016, 0.0273, 0.649], ["Sr", 0.4379, 0.8317, 0.636], ["Sr", 0.6126, 0.5893, 0.1082], ["O", 0.5999, 0.245, 0.47], ["O", 0.8378, 0.8897, 0.629], ["O", 0.2772, 0.6887, 0.5858], ["Lu", 0.683, 0.1496, 0.3476], ["Sr", 0.4075, 0.3888, 0.2671], ["Lu", 0.4975, 0.0869, 0.8014], ["N", 0.7235, 0.7087, 0.7717], ["O", 0.7299, 0.5655, 0.5167], ["O", 0.3539, 0.981, 0.525], ["Sr", 0.3421, 0.6909, 0.1675], ["Sr", 0.1701, 0.9117, 0.901], ["Sr", 0.9207, 0.0649, 0.2031], ["O", 0.6046, 0.3422, 0.7414], ["Lu", 0.795, 0.7077, 0.6058], ["N", 0.5786, 0.0093, 0.3832], ["Lu", 0.0767, 0.5957, 0.9377], ["Sr", 0.0773, 0.4036, 0.7222], ["Lu", 0.4008, 0.6004, 0.4779], ["N", 0.5729, 0.9967, 0.9441], ["O", 0.5262, 0.5152, 0.382], ["O", 0.1607, 0.5871, 0.7816], ["Sr", 0.0811, 0.7522, 0.6854], ["Lu", 0.2031, 0.9816, 0.4294], ["O", 0.0114, 0.619, 0.3193], ["Sr", 0.5876, 0.434, 0.5575], ["Lu", 0.3283, 0.5919, 0.7261], ["Lu", 0.488, 0.105, 0.5241], ["O", 0.4528, 0.2428, 0.8903], ["Lu", 0.6453, 0.652, 0.3774], ["Sr", 0.0037, 0.2176, 0.419], ["O", 0.5433, 0.7508, 0.2363], ["Lu", 0.563, 0.6331, 0.8214], ["O", 0.4073, 0.7326, 0.8054], ["O", 0.2533, 0.3157, 0.0976], ["Sr", 0.977, 0.1361, 0.9014], ["Sr", 0.6422, 0.8605, 0.0988], ["O", 0.4812, 0.4361, 0.078], ["N", 0.3726, 0.195, 0.6399], ["O", 0.0945, 0.8943, 0.5306], ["N", 0.0794, 0.3891, 0.5103], ["Sr", 0.7992, 0.3809, 0.8065], ["Lu", 0.258, 0.0625, 0.6676], ["O", 0.8996, 0.2252, 0.731], ["Sr", 0.8981, 0.5015, 0.4405], ["O", 0.7942, 0.7326, 0.0527], ["O", 0.6842, 0.5218, 0.9271], ["Sr", 0.9581, 0.813, 0.409], ["O", 0.5026, 0.7466, 0.4618], ["Lu", 0.8254, 0.6387, 0.8979], ["O", 0.9668, 0.533, 0.085], ["Lu", 0.9152, 0.8586, 0.0253], ["Lu", 0.5717, 0.3725, 0.9276], ["Sr", 0.1268, 0.4709, 0.2104], ["Lu", 0.1591, 0.1967, 0.1931], ["Lu", 0.9006, 0.6541, 0.1884], ["Lu", 0.32, 0.4351, 0.9847], ["O", 0.2218, 0.5644, 0.0495], ["O", 0.7557, 0.7853, 0.4382], ["N", 0.8218, 0.089, 0.4464], ["Sr", 0.1624, 0.9096, 0.1689], ["Lu", 0.2395, 0.2983, 0.5093], ["O", 0.7437, 0.1744, 0.1831], ["N", 0.8335, 0.0121, 0.989], ["Sr", 0.7265, 0.1963, 0.6304], ["N", 0.0029, 0.7585, 0.9068], ["N", 0.3532, 0.9824, 0.8057], ["O", 0.2451, 0.3506, 0.8365], ["O", 0.7642, 0.5649, 0.2551], ["Lu", 0.4667, 0.8718, 0.3488], ["Sr", 0.7303, 0.9146, 0.8018], ["O", 0.7281, 0.2845, 0.9682], ["O", 0.3008, 0.8421, 0.04], ["O", 0.9416, 0.5105, 0.8445], ["Sr", 0.1436, 0.584, 0.472], ["O", 0.003, 0.2804, 0.2195], ["O", 0.5454, 0.7284, 0.9835], ["Sr", 0.8388, 0.3647, 0.13], ["Sr", 0.2657, 0.1717, 0.9362], ["O", 0.4969, 0.5974, 0.6457], ["O", 0.1109, 0.0545, 0.7753], ["O", 0.9594, 0.6597, 0.5619], ["O", 0.2919, 0.5569, 0.3307]]}, "structure_after_r2scan": {"lattice_angstrom": [[12.05, -0.046, 0.045], [-0.046, 11.894, -0.231], [0.045, -0.231, 12.104]], "sites_fractional": [["O", 0.9579, 0.8417, 0.1971], ["Lu", 0.397, 0.3355, 0.7378], ["Lu", 0.6947, 0.1235, 0.0231], ["N", 0.1155, 0.0731, 0.0544], ["Lu", 0.7169, 0.9479, 0.5042], ["Lu", 0.4319, 0.8638, 0.9292], ["O", 0.2927, 0.8662, 0.3045], ["O", 0.1024, 0.0566, 0.3041], ["Sr", 0.982, 0.0455, 0.6248], ["O", 0.1547, 0.131, 0.5331], ["O", 0.2649, 0.2607, 0.3377], ["O", 0.4374, 0.4909, 0.8493], ["O", 0.3392, 0.4402, 0.5954], ["N", 0.6032, 0.0262, 0.6484], ["Sr", 0.4411, 0.8281, 0.6392], ["Sr", 0.6156, 0.5951, 0.1032], ["O", 0.6029, 0.2428, 0.4779], ["O", 0.8393, 0.8937, 0.626], ["O", 0.2758, 0.6867, 0.5879], ["Lu", 0.6838, 0.1492, 0.3514], ["Sr", 0.4046, 0.3886, 0.261], ["Lu", 0.5011, 0.0867, 0.8046], ["N", 0.7247, 0.7128, 0.7713], ["O", 0.7305, 0.5613, 0.512], ["O", 0.3593, 0.9714, 0.5174], ["Sr", 0.3462, 0.6941, 0.1627], ["Sr", 0.1708, 0.9107, 0.9011], ["Sr", 0.9205, 0.0691, 0.2032], ["O", 0.6054, 0.3384, 0.7426], ["Lu", 0.7933, 0.7083, 0.6034], ["N", 0.5816, 0.0058, 0.3805], ["Lu", 0.0747, 0.5973, 0.9361], ["Sr", 0.0761, 0.3982, 0.7207], ["Lu", 0.4003, 0.5969, 0.4783], ["N", 0.5731, 0.0018, 0.9452], ["O", 0.5252, 0.5079, 0.3842], ["O", 0.159, 0.5871, 0.7809], ["Sr", 0.0808, 0.7516, 0.6856], ["Lu", 0.2051, 0.9801, 0.4265], ["O", 0.0082, 0.6194, 0.3183], ["Sr", 0.5858, 0.4351, 0.5613], ["Lu", 0.3269, 0.591, 0.7264], ["Lu", 0.4909, 0.1023, 0.527], ["O", 0.4489, 0.245, 0.8901], ["Lu", 0.6445, 0.6463, 0.3755], ["Sr", 0.007, 0.2142, 0.4199], ["O", 0.5447, 0.7473, 0.2379], ["Lu", 0.5625, 0.6364, 0.8209], ["O", 0.4055, 0.7345, 0.8073], ["O", 0.2518, 0.3184, 0.0986], ["Sr", 0.9792, 0.1372, 0.9071], ["Sr", 0.6397, 0.8678, 0.1046], ["O", 0.4773, 0.4439, 0.0747], ["N", 0.3686, 0.1921, 0.634], ["O", 0.0997, 0.8927, 0.5302], ["N", 0.0811, 0.388, 0.5113], ["Sr", 0.7998, 0.3784, 0.8121], ["Lu", 0.2603, 0.0548, 0.6654], ["O", 0.9045, 0.222, 0.7364], ["Sr", 0.9001, 0.4996, 0.4383], ["O", 0.7917, 0.7345, 0.0546], ["O", 0.6816, 0.5259, 0.9202], ["Sr", 0.9581, 0.8143, 0.411], ["O", 0.5033, 0.7432, 0.4622], ["Lu", 0.8241, 0.6431, 0.8943], ["O", 0.9666, 0.5326, 0.0829], ["Lu", 0.9151, 0.8612, 0.0281], ["Lu", 0.569, 0.3753, 0.9264], ["Sr", 0.1249, 0.4745, 0.2045], ["Lu", 0.1597, 0.1962, 0.1939], ["Lu", 0.8988, 0.6554, 0.1873], ["Lu", 0.3174, 0.436, 0.9829], ["O", 0.2181, 0.567, 0.0478], ["O", 0.7558, 0.7809, 0.4371], ["N", 0.822, 0.0914, 0.4472], ["Sr", 0.1592, 0.9067, 0.1676], ["Lu", 0.243, 0.2944, 0.5082], ["O", 0.7423, 0.1786, 0.1872], ["N", 0.8327, 0.0151, 0.9933], ["Sr", 0.7295, 0.1961, 0.6314], ["N", 0.0033, 0.7612, 0.9078], ["N", 0.3545, 0.9838, 0.8042], ["O", 0.2421, 0.3478, 0.837], ["O", 0.7624, 0.5598, 0.2485], ["Lu", 0.4633, 0.8689, 0.3557], ["Sr", 0.7326, 0.9207, 0.8018], ["O", 0.7253, 0.2897, 0.9733], ["O", 0.3005, 0.8442, 0.0394], ["O", 0.9404, 0.5115, 0.8425], ["Sr", 0.1428, 0.5845, 0.4695], ["O", 0.0033, 0.2813, 0.2215], ["O", 0.5432, 0.7346, 0.9859], ["Sr", 0.8348, 0.3687, 0.1388], ["Sr", 0.2637, 0.1687, 0.933], ["O", 0.4975, 0.6039, 0.6459], ["O", 0.1136, 0.0535, 0.7777], ["O", 0.958, 0.6607, 0.5603], ["O", 0.2919, 0.5561, 0.3289]]}, "run_times": ["r²SCAN and HSE06 on the channel's crystal in our DFT code (8 atoms): 8 s on 16 vCPUs (Intel Xeon).", "melt, quench and vibrations of the glass with PET-MAD, 6 runs (98 atoms): 769 to 1,859 s each on 4 vCPUs (AMD EPYC, Intel Xeon).", "r²SCAN relaxation of the glass in our DFT code, 6 runs (98 atoms): 240 to 735 s each on 16 vCPUs (AMD EPYC).", "levels of the glass in our DFT code, once with HSE06 and twice with dielectric-dependent PBE0, 6 runs (98 atoms): 498 to 1,019 s each on 16 vCPUs (AMD EPYC, Intel Xeon).", "melt and quench of the insulator on the channel with PET-MAD, 10 runs (273 atoms): 699 to 1,386 s each on 16 vCPUs (AMD EPYC, Intel Xeon).", "r²SCAN relaxation of the stack in our DFT code, 10 runs (369 atoms): 348 to 1,067 s each on 16 vCPUs (AMD EPYC, Intel Xeon)."]}